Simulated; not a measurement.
{"formula": "Mg2AuGaSe4", "space_group": "I-42m", "property": "surface energy and band edges", "of": {"face": "(1 1 0)", "terminations": ["AuGaSe2, with Se at 1.97 Å beneath it as cut", "Se, with 2 Mg at 0.13 Å beneath it as cut"]}, "method": {"name": "r²SCAN+rVV10 on a slab", "program": "dft"}, "notes": ["The cut breaks 4.2 Mg–Se (2.56 Å), 2.1 Au–Se (2.63 Å) and 2.1 Ga–Se (2.41 Å) bonds per nm², for the two new faces together.", "The slab's two sides differ, so its energy and stress are their means, and any pair of numbers is in the order of the terminations.", "The slab is bare and stoichiometric. A learned potential (PET-OMat) chose its cut and starting positions, from which r²SCAN+rVV10 relaxed it, with its middle held.", "The values leave out spin–orbit coupling.", "The remaining notes are on the crystal's structure and ground state.", "The gap in r²SCAN+rVV10 is typically 20 to 30% too narrow, by our tests."], "caution": "Some of these results are doubtful; see the notes after them.", "values": {"mean_surface_energy_J_per_m2": null, "ionisation_energy_eV": null, "electron_affinity_eV": null}, "structure": {"cell": {"a": 5.939, "c": 11.346}, "sites": [["Mg", "4d", 0, 0.5, 0.25], ["Au", "2a", 0, 0, 0], ["Ga", "2b", 0, 0, 0.5], ["Se", "8i", 0.2343, 0.2343, 0.3778]], "relaxed_in": "r²SCAN+rVV10", "starting_structure": "a calculated one from the Alexandria database", "slab": {"atoms": 40, "thickness_A": 21.0, "surface_cell": {"a": 7.06, "b": 7.06, "gamma": 107.0}}}, "ground_state": {"method": "r²SCAN+rVV10", "program": "dft", "energy_above_hull_meV_per_atom": 77, "magnetic_order": "none"}, "notes_on_the_results": {"notes": ["More than 3.5 Å below the face, neighbouring atoms move 0.5 Å against each other as the slab relaxes, so it may no longer be a piece of this crystal. So its figures are unreliable, and none is given as a value."], "on_the_method": {"known_error": "None applies, since it gives no value."}}, "run_times": {"this_property": ["The learned potential PET-OMat, first guess at the structure, which DFT may not use (8 atoms): 7 s on 4 vCPUs (AMD EPYC).", "The learned potential PET-OMat, screening and relaxations of candidate slabs, 3 runs (at most 128 atoms): from 67 s (1 face) to 7.0 min (13 faces) on 16 vCPUs (AMD EPYC), summing to 9.5 min.", "r²SCAN+rVV10 single point, 8 runs (cell with vacuum): from 13 s (40 atoms, 9 k-points) to 55 s (64 atoms, 8 k-points) on 16 vCPUs, summing to 3.3 min.", "r²SCAN+rVV10 single point, 7 runs: from 12 s (8 atoms, 54 k-points) to 70 s (24 atoms, 16 k-points, cell with vacuum) on 4 vCPUs (Intel Xeon), summing to 4.3 min.", "r²SCAN+rVV10 relaxation in a fixed cell, 8 runs (cell with vacuum): from 16 s (24 atoms, 9 k-points, 5 steps) to 3.2 min (64 atoms, 6 k-points, 11 steps) on 16 vCPUs (AMD EPYC), summing to 8.5 min.", "r²SCAN+rVV10 single point with band energies, 4 runs (cell with vacuum): from 44 s (40 atoms, 9 k-points, bands at 13 k-points) to 2.5 min (64 atoms, 6 k-points, bands at 17 k-points) on 16 vCPUs, summing to 5.6 min.", "r²SCAN+rVV10 single point with band energies, 2 runs (8 atoms, bands at 1 k-point): 11 s (75 k-points) and 11 s (32 k-points) on 4 vCPUs (Intel Xeon).", "HSE06 single point with band energies (8 atoms, 75 k-points, bands at 2 k-points): 14 s on 16 vCPUs (AMD EPYC).", "HSE06 single point (24 atoms, 9 k-points, cell with vacuum): 36 s on 16 vCPUs (AMD EPYC).", "Together these used 7.7 vCPU-hours.", "These runs were for 4 cuts of its faces together."]}}